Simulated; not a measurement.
{"formula": "BaSr3Zn2", "space_group": "P4mm", "property": "electric field gradients and quadrupole couplings", "method": {"name": "r²SCAN", "program": "dft", "known_error": "In our tests on 74 crystals, 83 quadrupole couplings of various elements lay typically 10% from the measured ones, and within 25% four times in five, though small ones can be far off."}, "caution": "Some of these results are doubtful; see the notes after them.", "values": {"sites": null}, "structure": {"cell": {"a": 4.003, "c": 14.572}, "sites": [["Ba", "1a", 0, 0, 0], ["Sr", "1a", 0, 0, 0.261], ["Sr", "1b", 0.5, 0.5, 0.4947], ["Sr", "1b", 0.5, 0.5, 0.7502], ["Zn", "1a", 0, 0, 0.6234], ["Zn", "1b", 0.5, 0.5, 0.138]], "relaxed_in": "r²SCAN", "starting_structure": "a calculated one from the Open Quantum Materials Database"}, "ground_state": {"method": "r²SCAN", "program": "dft", "energy_above_hull_meV_per_atom": 9, "magnetic_order": "none"}, "notes_on_the_results": {"notes": ["The gradients are for atoms at rest. Vzz is the tensor's principal value of largest size, in 10²¹ V/m², and η its asymmetry. C_Q is the size of eQVzz/h, for ⁶⁷Zn, which has spin 5/2 and Q = +122 mb (Stone, IAEA, INDC(NDS)-0833, 2021). A site's number counts its element's sites in the structure's order. None is given as a value, since a gradient at Zn didn't settle.", "The gradient at Zn1 didn't settle, since its Vzz of about +0.17 changes by 0.06 on a coarser mesh of k-points.", "At Zn2, Vzz = +0.51 along c and η = 0, so ⁶⁷Zn has C_Q = 1.51 MHz and its highest NQR line at 0.452 MHz.", "Vzz at other sites: Ba −2.82, Sr1 +1.28, Sr2 +0.21, Sr3 +1.03.", "At another element's site that isn't called unsure, a coarser mesh of k-points may change the gradient by up to a quarter, or by 0.04 × 10²¹ V/m² where it is small."]}, "run_times": {"this_property": ["r²SCAN single point with electric field gradients (6 atoms, 1,600 k-points): 16 s on 16 vCPUs (AMD EPYC).", "r²SCAN single point with electric field gradients (6 atoms, 726 k-points): 27 s on 4 vCPUs (AMD EPYC).", "Together these used 6.1 vCPU-minutes."]}}